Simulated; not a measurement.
{"formula": "Ca2MnO3", "space_group": "I4/mmm", "property": "altermagnetism and spin splitting", "method": {"name": "r²SCAN+U (U = 1.7 eV on Mn)", "program": "dft", "known_error": "Its classing of a given order agreed with a second analysis for all 137 antiferromagnets in our tests, so it is as sure as the calculated order and structure."}, "notes": ["In the calculated order, spins are opposed in half of the Mn–Mn pairs at 3.33 Å and in all at 4.71 Å. The real crystal's pattern can be another.", "The remaining notes are on the crystal's structure and ground state.", "In our tests on oxides of divalent Mn or Ni, the gap in r²SCAN with a U was mostly too narrow, by up to 1.8 eV.", "r²SCAN+U can choose the wrong magnetic order, or give one to a crystal that really has none."], "structure": {"cell": {"a": 3.329, "c": 13.907}, "sites": [["Ca", "4e", 0, 0, 0.3374], ["Mn", "2a", 0, 0, 0], ["O", "2b", 0, 0, 0.5], ["O", "4e", 0, 0, 0.1608]], "relaxed_in": "r²SCAN+U (U = 1.7 eV on Mn)", "starting_structure": "a calculated one from the Materials Project"}, "values": {"is_altermagnet": false, "largest_spin_moment_within_a_sphere_μB": 4.28}, "ground_state": {"method": "r²SCAN+U", "program": "dft", "energy_above_hull_meV_per_atom": 27, "magnetic_order": "antiferromagnetic"}, "notes_on_the_results": {"notes": ["It isn't an altermagnet, since a translation takes one spin's atoms to the other's, which makes the two spins' bands the same at every k-point. None of the orders that were searched is one."]}}